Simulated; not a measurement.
{"formula": "ScPtZn", "space_group": "Cmcm", "property": "optical response and colour of a metal", "method": {"name": "r²SCAN", "program": "dft", "known_error": "In our tests on 21 metals, its reflectance near 633 nm missed the measured one by 4 percentage points in the median, but by 19 to 28 in copper, TiN and AuAl₂, and in an earlier test by 38 in VN."}, "notes": ["The spectrum is that of independent particles, without local fields or spin–orbit coupling. The free electrons' damping isn't calculated, but taken as 0.1 eV. The transitions between bands are smeared by 0.1 eV, and their lifetimes, which would smooth peaks and dips, are left out.", "A reflectance is a flat surface's at normal incidence, and the colour is that of its mirror reflection in daylight. They and ε are means over polarisations. The film is free-standing and has that mean ε, and the sunlight is AM1.5G. The sphere is far smaller than the wavelength, and a value for a range is a mean over photon energy. The dip is the lowest clear local minimum from 390 to 750 nm, and its place is only rough.", "The lowest plasmon is taken as the first energy at which ε₁ rises through zero with an ε₂ under 2, or under 5 if that zero is sharp. The strongest peak of energy loss can lie far higher. Over 8 eV ε₁ often grazes zero, so the plasmon can be many eV wide, and another zero could have counted. Its energy hasn't been tested against measurement."], "caution": "The crystal's structure or ground state is in some doubt; see the notes after the results.", "structure": {"cell": {"a": 4.226, "b": 9.267, "c": 5.241}, "sites": [["Sc", "4c", 0, 0.2896, 0.25], ["Pt", "4c", 0, 0.5989, 0.25], ["Zn", "4a", 0, 0, 0]], "relaxed_in": "r²SCAN", "starting_structure": "a calculated one from the Materials Project"}, "values": {"unscreened_plasma_energy_of_free_electrons_eV": 4.96, "least_unscreened_plasma_energy_over_polarisations_eV": 3.85, "polarisation_of_plasmon_and_onset": "along a", "lowest_plasmon_eV": 13.17, "interband_onset_eV": null, "reflectance_percent": {"450 nm": 36, "550 nm": 47, "633 nm": 54, "650 nm": 55}, "permittivity_at_633_nm": {"ε1": -3.9, "ε2": 12}, "dip_in_reflectance": {"wavelength_nm": 460, "reflectance_percent": 36}, "interband_ε2": {"0.5 eV": 45, "0.75 eV": 35, "1 eV": 32, "1.25 eV": 24, "1.5 eV": 16, "2 eV": 11, "3 eV": 12, "5 eV": 9.2}, "plasmonic_quality_−ε1/ε2_at_633_nm": 0.32, "colour_CIELAB": {"L*": 74, "a*": 2, "b*": 11, "C*": 11}, "sunlight_absorbed_by_an_opaque_piece_percent": 42, "daylight_through_a_10_nm_film_percent": 38, "width_of_hyperbolic_range_eV": 0.0, "absorption_of_a_small_sphere_in_water_um2_per_um3": {"400 to 700 nm": 21, "700 to 1350 nm": 6.1}, "mean_interband_ε2_from_800_to_2500_nm": 30}, "ground_state": {"method": "r²SCAN", "program": "dft", "energy_above_hull_meV_per_atom": 0, "magnetic_order": "none"}, "notes_on_the_results": {"notes": ["The free electrons' plasma energy is 4.96 eV (6.2 along a, 3.8 along b and 4.5 along c). The plasmon is given for light polarised along a, where the crystal conducts best. That polarisation's ε₁ first rises through zero at 2.52 eV, but with an ε₂ of 6.8 that is too damped to count as a plasmon. The lowest zero that is sharp, or has little loss, is the plasmon at 13.17 eV.", "Up to 8 eV, the mean ε₂ of the transitions between bands has a local peak of 12 at 3.1 eV. For light polarised along a, the ε₂ of the transitions between bands is already over 1 at 0.3 eV, the lowest energy that is looked at, so no onset is given. A clear window, in which it stays under 1 just above the plasmon, is looked for only where the plasmon lies under 5 eV.", "At 633 nm, by axis, ε is −6.4 + 9.4i along a, −1.0 + 11i along b and −4.2 + 16i along c. Depending on the polarisation, it reflects 59% along a, 46% along b and 56% along c, a contrast of 14 points by the unrounded values.", "Between 0.5 and 5 eV, a small sphere of it in water absorbs with its most prominent peak at 2.41 eV, where its cross-section for each volume is 25 μm² per μm³ and ε is −1.6 + 7.0i for the polarisation that absorbs most. By 5 eV that cross-section has risen further, to 51. The sphere's plasmon needs ε₁ near −3.5 and a small ε₂.", "From 4.08 eV to 5.05 eV, ε₁ is negative for one polarisation and positive for another, and that is the widest of several such stretches. But to count as hyperbolic it has to be larger in size than ε₂ in both, and no such range is 0.05 eV wide. Within that stretch it comes nearest at 4.68 eV, where ε is −1.4 + 10i along a, 0.43 + 8.3i along b and 1.5 + 11i along c.", "The remaining notes are on the crystal's structure and ground state.", "Learned potentials relaxed some other structures of this formula and put them higher, and DFT didn't calculate them, so one may still be lower."]}, "run_times": {"this_property": ["r²SCAN single point with independent-particle optics (6 atoms, 560 k-points, 51 empty bands): 7.4 min on 4 vCPUs (AMD EPYC)."]}}